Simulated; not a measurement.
{"formula": "La2SiO5", "space_group": "C2/c", "property": "surface energy and band edges", "of": {"face": "(2 0 -1)", "termination": "half a plane of O, with O at 0.83 Å beneath it as cut"}, "method": {"name": "r²SCAN on a slab, with HSE06 for the band edges that are marked so", "program": "dft", "known_error": "In our tests on ten faces, ionisation energies were on average 0.4 eV off in HSE06 and 0.8 in r²SCAN, and up to 1.1 and 1.7 too low (MgO), and seven faces' affinities 0.3 and 0.4 eV off on average, and up to 0.9 and 1.2; the surface energy is untested."}, "notes": ["The band edges are the crystal's own, and leave out the face's states in the gap.", "The cut leaves half of one plane on each side, and a face that ends in a whole plane can have very different values.", "The cut breaks 14.8 La–O (2.38 to 3.26 Å) bonds per nm², for the two new faces together.", "The slab is bare and stoichiometric. A learned potential (PET-OMat) chose its cut and starting positions, from which r²SCAN relaxed it, with its middle held. A reconstruction may have been missed.", "The remaining notes are on the crystal's structure and ground state.", "The gap in r²SCAN is typically 20 to 30% too narrow, by our tests."], "caution": "Some of these results are doubtful; see the notes after them.", "structure": {"cell": {"a": 14.846, "b": 7.052, "c": 11.072, "beta": 121.6}, "sites": [["La", "8f", 0.0369, 0.2495, 0.4628], ["La", "8f", 0.1461, 0.1235, 0.8313], ["Si", "8f", 0.1787, 0.4153, 0.3126], ["O", "8f", 0.0167, 0.0891, 0.8947], ["O", "8f", 0.0964, 0.5143, 0.1589], ["O", "8f", 0.118, 0.2203, 0.3124], ["O", "8f", 0.1913, 0.4448, 0.9386], ["O", "8f", 0.2067, 0.13, 0.6649]], "relaxed_in": "r²SCAN", "starting_structure": "a calculated one from the Alexandria database", "slab": {"atoms": 96, "thickness_A": 21.9, "surface_cell": {"a": 7.05, "b": 10.2, "gamma": 110.2}}}, "values": {"surface_energy_J_per_m2": 0.82, "ionisation_energy_eV": 6.24, "electron_affinity_eV": 1.11, "ionisation_energy_hse06_eV": 6.95, "electron_affinity_hse06_eV": 0.66, "gap_at_face_eV": 4.36, "filled_surface_states_above_valence_top_eV": 0.23, "empty_surface_states_below_conduction_bottom_eV": 0.53, "tensile_surface_stress_averaged_over_directions_N_per_m": 0.8, "outer_atoms_move_out_from_slab_middle_A": {"O": -0.48}}, "ground_state": {"method": "r²SCAN", "program": "dft", "energy_above_hull_meV_per_atom": 23, "magnetic_order": "none"}, "notes_on_the_results": {"notes": ["Relaxing moves O atoms by up to 1.1 Å, so the values are of a face that has rearranged, and may no longer end as it was cut.", "The remaining notes are on the crystal's structure and ground state.", "The crystal lies 23 meV per atom above another structure of this formula, one from the Materials Project in space group P2_1/c."]}, "run_times": {"this_property": ["The learned potential PET-OMat, first guess at the structure, which DFT may not use (32 atoms): 14 s on 4 vCPUs (AMD EPYC).", "The learned potential PET-OMat, screening and relaxations of candidate slabs, 4 runs: from 2.5 min (at most 128 atoms, 1 face) to 11 min (at most 128 atoms, 13 faces) on 16 vCPUs, summing to 24 min.", "r²SCAN relaxation in a fixed cell, 7 runs (cell with vacuum): from 37 s (64 atoms, 6 k-points, 6 steps) to 3.1 min (96 atoms, 9 k-points, 9 steps) on 16 vCPUs (AMD EPYC), summing to 8.8 min.", "r²SCAN single point, 10 runs: from 12 s (32 atoms, 36 k-points) to 67 s (96 atoms, 9 k-points, cell with vacuum) on 16 vCPUs (AMD EPYC), summing to 4.9 min.", "r²SCAN single point, 3 runs: from 23 s (32 atoms, 3×3×3 k-mesh) to 43 s (64 atoms, 2 k-points, cell with vacuum) on 4 vCPUs (AMD EPYC), summing to 98 s.", "r²SCAN single point with band energies, 3 runs (96 atoms, cell with vacuum): from 90 s (6 k-points, bands at 14 k-points) to 2.5 min (9 k-points, bands at 15 k-points) on 16 vCPUs (AMD EPYC), summing to 6.2 min.", "r²SCAN single point with band energies, 2 runs (32 atoms, bands at 1 k-point): 19 s (12 k-points) and 21 s (18 k-points) on 4 vCPUs (AMD EPYC).", "HSE06 single point with band energies (32 atoms, 12 k-points, bands at 1 k-point): 27 s on 16 vCPUs (AMD EPYC).", "HSE06 single point, 3 runs (64 atoms, cell with vacuum): from 33 min (2 k-points) to 1.9 h (4 k-points) on 16 vCPUs (AMD EPYC), summing to 3.6 h.", "Together these used 70 vCPU-hours.", "These runs were for 4 cuts of its faces together."]}}